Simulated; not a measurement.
{"formula": "Sr2CaPd6Pt3", "space_group": "R-3m", "property": "plasma frequency and Fermi velocity", "method": {"name": "r²SCAN", "program": "The DFT code and BoltzTraP2 26.3.1", "known_error": "In our tests on 28 metals, its plasma frequencies missed the measured ones by 13% in the median and were mostly too high, most of all in the magnets Fe and FeSn, at 1.7 and 2.6 times the measured."}, "notes": ["BoltzTraP2 interpolated the bands from 5538 irreducible k-points. The sums over the Fermi surface are at 300 K, without spin–orbit coupling. The plasma frequency is Drude's, unscreened. All electrons are taken to have one mean free path λ, which isn't calculated. Correlations that make electrons heavier are left out."], "values": {"plasma_frequency_eV": 2.78, "rms_fermi_velocity_1e5_m_per_s": 2.67, "resistivity_times_mean_free_path_1e-16_ohm_m2": 20.3, "lowest_plasma_frequency_eV": 2.47, "highest_plasma_frequency_eV": 2.92, "resistivity_times_mean_free_path_along_best_axis_1e-16_ohm_m2": 18.7, "resistivity_times_mean_free_path_along_worst_axis_1e-16_ohm_m2": 24.3}, "structure": {"cell": {"a": 5.437, "c": 26.725}, "sites": [["Sr", "6c", 0, 0, 0.1395], ["Ca", "3a", 0, 0, 0], ["Pd", "18h", 0.1661, 0.8339, 0.2511], ["Pt", "3b", 0, 0, 0.5], ["Pt", "6c", 0, 0, 0.3322]], "relaxed_in": "r²SCAN", "starting_structure": "a calculated one from the Open Quantum Materials Database"}, "ground_state": {"method": "r²SCAN", "program": "dft", "energy_above_hull_meV_per_atom": 88, "magnetic_order": "none"}, "notes_on_the_results": {"notes": ["The plasma frequency is 2.92 eV in the ab plane and 2.47 along c, with a root mean square of 2.78. On their own k-mesh, these sums have 0.79 states per eV and atom at the Fermi level.", "The resistivity times λ is 18.7 × 10⁻¹⁶ Ω m² in the ab plane and 24.3 along c, with a harmonic mean of 20.3."]}, "run_times": {"this_property": ["r²SCAN single point with band energies (12 atoms, 196 k-points, bands at 48 k-points): 39 s on 4 vCPUs (Intel Xeon).", "r²SCAN single point with band energies, 18 runs (12 atoms, 196 k-points): from 11 s (bands at 98 k-points) to 44 s (bands at 320 k-points) on 16 vCPUs, summing to 7.0 min.", "BoltzTraP2, band interpolation and Boltzmann transport, 5 runs (12 atoms): from 4 s (7 bands, 48 irreducible k-points) to 25 s (8 bands, 1,794 irreducible k-points) on 4 vCPUs (AMD EPYC), summing to 46 s.", "BoltzTraP2, band interpolation and Boltzmann transport (12 atoms, 8 bands, 5,538 irreducible k-points): 1.8 min on 32 vCPUs (Intel Xeon).", "Together these used 2.9 vCPU-hours."]}}